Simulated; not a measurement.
{"material": "Sn(100) on IrSi(010) (MnP structure)", "family": "metal films on silicides and a germanide", "design": {"metal": "Sn(100)", "substrate": "IrSi(010)"}, "interface": "Sn(100) on IrSi(010) (MnP structure)", "metal_structure": "β-tin", "model": "A clean film on a clean face, at 0 K. It is strained to a common cell with at least six of its atoms to a layer, and never to a smaller one or a multiple of that, even where the two lattices match, so it usually meets the face at many different sites. The work of adhesion is the work to part them, or twice the metal's surface energy if that is less. The contact angle follows from it by the Young–Dupré equation.", "method": "r²SCAN+rVV10 with PAW at 450 eV, in the DFT code. The learned potential PET-MAD searched for the face's reconstruction and the film's placing, and DFT relaxed the lowest that it found, with the ceramic's lower half held and the film's outer layers rigid. There is no dipole correction. Each material's crystal and surface energy, and an insulator's band edges, were calculated once beforehand, and aren't among this design's timed runs.", "check_against_measurements": {"summary": "No measurement of wetting was found for these crystals, so the values are unchecked. On insulating oxides and halides, the same method's changes were 0.73 J/m² off, against 0.84 for predicting none.", "properties": {}}, "known_limit": "The work to part is the strained film's, while the metal's surface energy is the unstrained one. The contact angle, the cap on the work of adhesion and any interface energy therefore mix the two, and may be biased where the strain changes the film's area by over 5%, as it does in this cell. The size of that bias wasn't calculated.", "caution": "Some of these results are doubtful; see the notes after them.", "work_of_adhesion_J_per_m2": 1.19, "work_to_part_J_per_m2": 2.18, "work_to_part_before_sides_relax_J_per_m2": 2.57, "work_to_part_by_PET_MAD_J_per_m2": 1.64, "given_back_as_sides_relax_J_per_m2": {"film": 0.22, "ceramic": 0.17}, "contact_angle_degrees": 0, "metal_surface_energy_J_per_m2": 0.59, "ceramic_surface_energy_mean_of_both_faces_J_per_m2": 2.35, "first_layer_above_highest_ceramic_atom_angstrom": 2.07, "first_layer_to_nearest_ceramic_atom": {"Sn–Ir": {"least_angstrom": 2.6, "mean_angstrom": 3.07, "film_atoms": 14, "film_atoms_near_the_least": 8, "near_means_within_angstrom": 0.35}, "Sn–Si": {"least_angstrom": 2.64, "mean_angstrom": 2.96, "film_atoms": 14, "film_atoms_near_the_least": 8, "near_means_within_angstrom": 0.35}}, "in_the_top_angstrom_of_a_cell_of_the_bare_face": "2 Si and 2 Ir", "area_angstrom2": 138.8, "film_principal_strains": [0.0682, 0.0027], "angle_as_laid_between_film_shortest_in_plane_bond_and_face_shortest_repeat_degrees": 75.8, "k_mesh": [4, 1, 1], "crystals": ["IrSi is indexed in Pnma, with a = 5.536 Å, b = 3.232 Å, c = 6.268 Å, as DFT relaxed it. It started from the Crystallography Open Database's entry 1527672, which PET-MAD relaxed first."], "structure_relaxed_by_PET_MAD": {"cell_angstrom": [[-6.268, 0.0, 0.0], [0.0, -22.144, 0.0], [0.0, 0.0, 29.979]], "elements": ["Ir", "Ir", "Ir", "Ir", "Ir", "Ir", "Ir", "Ir", "Si", "Si", "Si", "Si", "Si", "Si", "Si", "Si", "Ir", "Ir", "Ir", "Ir", "Ir", "Ir", "Ir", "Ir", "Si", "Si", "Si", "Si", "Si", "Si", "Si", "Si", "Ir", "Ir", "Ir", "Ir", "Ir", "Ir", "Ir", "Ir", "Si", "Si", "Si", "Si", "Si", "Si", "Si", "Si", "Ir", "Ir", "Ir", "Ir", "Ir", "Ir", "Ir", "Ir", "Si", "Si", "Si", "Si", "Si", "Si", "Si", "Si", "Ir", "Ir", "Ir", "Ir", "Ir", "Ir", "Ir", "Ir", "Si", "Si", "Si", "Si", "Si", "Si", "Si", "Si", "Ir", "Ir", "Ir", "Ir", "Ir", "Ir", "Ir", "Ir", "Si", "Si", "Si", "Si", "Si", "Si", "Si", "Si", "Sn", "Sn", "Sn", "Sn", "Sn", "Sn", "Sn", "Sn", "Sn", "Sn", "Sn", "Sn", "Sn", "Sn", "Sn", "Sn", "Sn", "Sn", "Sn", "Sn", "Sn", "Sn", "Sn", "Sn", "Sn", "Sn", "Sn", "Sn", "Sn", "Sn", "Sn", "Sn", "Sn", "Sn", "Sn", "Sn", "Sn", "Sn", "Sn", "Sn", "Sn", "Sn", "Sn", "Sn", "Sn", "Sn", "Sn", "Sn", "Sn", "Sn", "Sn", "Sn", "Sn", "Sn", "Sn", "Sn"], "positions_angstrom": [[-4.977, -16.513, 5.599], [-4.977, -10.977, 5.599], [-4.977, -5.441, 5.599], [-4.977, -22.049, 5.599], [-4.422, -13.745, 5.599], [-4.422, -8.209, 5.599], [-4.422, -2.673, 5.599], [-4.422, -19.281, 5.599], [-2.867, -15.568, 5.5], [-2.867, -10.032, 5.5], [-2.867, -4.496, 5.5], [-2.867, -21.104, 5.5], [-0.264, -12.8, 5.5], [-0.264, -7.264, 5.5], [-0.264, -1.728, 5.5], [-0.264, -18.336, 5.5], [-1.307, -11.062, 6.941], [-1.307, -5.526, 6.941], [-1.307, -22.134, 6.941], [-1.307, -16.598, 6.941], [-1.824, -13.83, 6.94], [-1.824, -8.294, 6.94], [-1.824, -2.758, 6.94], [-1.824, -19.366, 6.94], [-3.515, -12.076, 7.017], [-3.515, -6.54, 7.017], [-3.515, -1.004, 7.017], [-3.515, -17.612, 7.017], [-5.884, -14.843, 7.016], [-5.884, -9.307, 7.016], [-5.884, -3.772, 7.016], [-5.884, -20.379, 7.016], [-4.983, -16.598, 8.648], [-4.983, -11.062, 8.648], [-4.983, -5.526, 8.648], [-4.983, -22.134, 8.648], [-4.418, -13.83, 8.648], [-4.418, -8.294, 8.648], [-4.418, -2.758, 8.648], [-4.418, -19.366, 8.648], [-2.742, -15.604, 8.648], [-2.742, -10.068, 8.648], [-2.742, -4.532, 8.648], [-2.742, -21.14, 8.648], [-0.392, -12.836, 8.648], [-0.392, -7.3, 8.648], [-0.392, -1.764, 8.648], [-0.392, -18.372, 8.648], [-1.307, -11.066, 10.29], [-1.288, -5.532, 10.261], [-1.285, 0.012, 10.243], [-1.302, -16.578, 10.307], [-1.83, -13.822, 10.294], [-1.827, -8.3, 10.288], [-1.841, -2.765, 10.235], [-1.845, -19.349, 10.282], [-3.559, -12.104, 10.287], [-3.536, -6.56, 10.261], [-3.522, -1.014, 10.242], [-3.557, -17.591, 10.294], [-5.828, -14.838, 10.31], [-5.847, -9.334, 10.282], [-5.862, -3.791, 10.253], [-5.867, -20.367, 10.265], [-4.955, -16.623, 11.994], [-4.972, -11.104, 11.961], [-4.949, -5.555, 11.93], [-4.958, -0.016, 11.873], [-4.462, -13.858, 12.046], [-4.42, -8.325, 11.955], [-4.435, -2.78, 11.898], [-4.459, -19.386, 11.936], [-2.699, -15.564, 12.005], [-2.728, -10.056, 11.939], [-2.757, -4.516, 11.891], [-2.758, -21.125, 11.9], [-0.464, -12.843, 12.002], [-0.366, -7.276, 11.903], [-0.362, -1.766, 11.876], [-0.42, -18.365, 11.959], [-1.282, -11.126, 13.522], [-1.28, -5.598, 13.371], [-1.275, -0.1, 13.318], [-1.242, -16.698, 13.55], [-1.918, -13.901, 13.707], [-1.81, -8.361, 13.442], [-1.838, -2.851, 13.327], [-1.922, -19.471, 13.498], [-3.499, -12.028, 13.556], [-3.493, -6.572, 13.498], [-3.496, -1.064, 13.463], [-3.46, -17.634, 13.509], [-5.964, -14.867, 13.548], [-5.881, -9.313, 13.502], [-5.876, -3.821, 13.482], [-5.954, -20.469, 13.446], [-8.356, -15.863, 15.891], [-7.1, -19.151, 15.878], [-7.649, -22.712, 15.896], [-7.978, -25.942, 15.786], [-7.275, -29.002, 15.722], [-8.397, -31.882, 15.776], [-7.149, -34.834, 15.847], [-5.058, -16.956, 15.588], [-4.054, -19.992, 15.36], [-4.687, -22.963, 15.882], [-4.67, -26.03, 15.907], [-4.392, -29.16, 15.996], [-4.911, -32.821, 15.628], [-4.343, -36.047, 15.538], [-4.38, -14.509, 18.631], [-4.612, -17.656, 18.631], [-4.421, -20.792, 18.477], [-4.445, -24.126, 18.658], [-4.696, -27.301, 18.659], [-4.354, -30.496, 18.686], [-4.743, -33.566, 18.651], [-7.465, -14.936, 18.656], [-7.79, -18.054, 18.716], [-7.603, -21.215, 18.62], [-7.594, -24.467, 18.679], [-7.812, -27.686, 18.63], [-7.501, -30.861, 18.59], [-7.899, -33.976, 18.666], [-7.672, -15.991, 21.546], [-7.672, -19.154, 21.546], [-7.672, -22.318, 21.546], [-7.672, -25.481, 21.546], [-7.672, -28.644, 21.546], [-7.672, -31.808, 21.546], [-7.672, -34.971, 21.546], [-4.538, -16.782, 21.546], [-4.538, -19.945, 21.546], [-4.538, -23.108, 21.546], [-4.538, -26.272, 21.546], [-4.538, -29.435, 21.546], [-4.538, -32.599, 21.546], [-4.538, -35.762, 21.546], [-4.538, -14.409, 24.479], [-4.538, -17.572, 24.479], [-4.538, -20.736, 24.479], [-4.538, -23.899, 24.479], [-4.538, -27.063, 24.479], [-4.538, -30.226, 24.479], [-4.538, -33.39, 24.479], [-7.672, -15.2, 24.479], [-7.672, -18.363, 24.479], [-7.672, -21.527, 24.479], [-7.672, -24.69, 24.479], [-7.672, -27.854, 24.479], [-7.672, -31.017, 24.479], [-7.672, -34.18, 24.479]]}, "structure_relaxed_by_DFT": {"cell_angstrom": [[-6.268, 0.0, 0.0], [0.0, -22.144, 0.0], [0.0, 0.0, 29.979]], "elements": ["Ir", "Ir", "Ir", "Ir", "Ir", "Ir", "Ir", "Ir", "Si", "Si", "Si", "Si", "Si", "Si", "Si", "Si", "Ir", "Ir", "Ir", "Ir", "Ir", "Ir", "Ir", "Ir", "Si", "Si", "Si", "Si", "Si", "Si", "Si", "Si", "Ir", "Ir", "Ir", "Ir", "Ir", "Ir", "Ir", "Ir", "Si", "Si", "Si", "Si", "Si", "Si", "Si", "Si", "Ir", "Ir", "Ir", "Ir", "Ir", "Ir", "Ir", "Ir", "Si", "Si", "Si", "Si", "Si", "Si", "Si", "Si", "Ir", "Ir", "Ir", "Ir", "Ir", "Ir", "Ir", "Ir", "Si", "Si", "Si", "Si", "Si", "Si", "Si", "Si", "Ir", "Ir", "Ir", "Ir", "Ir", "Ir", "Ir", "Ir", "Si", "Si", "Si", "Si", "Si", "Si", "Si", "Si", "Sn", "Sn", "Sn", "Sn", "Sn", "Sn", "Sn", "Sn", "Sn", "Sn", "Sn", "Sn", "Sn", "Sn", "Sn", "Sn", "Sn", "Sn", "Sn", "Sn", "Sn", "Sn", "Sn", "Sn", "Sn", "Sn", "Sn", "Sn", "Sn", "Sn", "Sn", "Sn", "Sn", "Sn", "Sn", "Sn", "Sn", "Sn", "Sn", "Sn", "Sn", "Sn", "Sn", "Sn", "Sn", "Sn", "Sn", "Sn", "Sn", "Sn", "Sn", "Sn", "Sn", "Sn", "Sn", "Sn"], "positions_angstrom": [[-4.977, -16.513, 5.599], [-4.977, -10.977, 5.599], [-4.977, -5.441, 5.599], [-4.977, -22.049, 5.599], [-4.422, -13.745, 5.599], [-4.422, -8.209, 5.599], [-4.422, -2.673, 5.599], [-4.422, -19.281, 5.599], [-2.867, -15.568, 5.5], [-2.867, -10.032, 5.5], [-2.867, -4.496, 5.5], [-2.867, -21.104, 5.5], [-0.264, -12.8, 5.5], [-0.264, -7.264, 5.5], [-0.264, -1.728, 5.5], [-0.264, -18.336, 5.5], [-1.307, -11.062, 6.941], [-1.307, -5.526, 6.941], [-1.307, -22.134, 6.941], [-1.307, -16.598, 6.941], [-1.824, -13.83, 6.94], [-1.824, -8.294, 6.94], [-1.824, -2.758, 6.94], [-1.824, -19.366, 6.94], [-3.515, -12.076, 7.017], [-3.515, -6.54, 7.017], [-3.515, -1.004, 7.017], [-3.515, -17.612, 7.017], [-5.884, -14.843, 7.016], [-5.884, -9.307, 7.016], [-5.884, -3.772, 7.016], [-5.884, -20.379, 7.016], [-4.983, -16.598, 8.648], [-4.983, -11.062, 8.648], [-4.983, -5.526, 8.648], [-4.983, -22.134, 8.648], [-4.418, -13.83, 8.648], [-4.418, -8.294, 8.648], [-4.418, -2.758, 8.648], [-4.418, -19.366, 8.648], [-2.742, -15.604, 8.648], [-2.742, -10.068, 8.648], [-2.742, -4.532, 8.648], [-2.742, -21.14, 8.648], [-0.392, -12.836, 8.648], [-0.392, -7.3, 8.648], [-0.392, -1.764, 8.648], [-0.392, -18.372, 8.648], [-1.284, -11.092, 10.309], [-1.274, -5.562, 10.279], [-1.257, -0.012, 10.246], [-1.262, -16.613, 10.308], [-1.863, -13.852, 10.299], [-1.846, -8.326, 10.31], [-1.857, -2.793, 10.242], [-1.879, -19.383, 10.284], [-3.533, -12.092, 10.25], [-3.509, -6.558, 10.221], [-3.474, -0.999, 10.192], [-3.516, -17.58, 10.249], [-5.861, -14.825, 10.265], [-5.872, -9.323, 10.244], [-5.902, -3.79, 10.201], [-5.903, -20.346, 10.219], [-4.956, -16.559, 11.899], [-4.995, -11.047, 11.885], [-4.975, -5.506, 11.837], [-4.968, 0.043, 11.753], [-4.439, -13.799, 11.965], [-4.398, -8.279, 11.89], [-4.406, -2.729, 11.766], [-4.449, -19.329, 11.841], [-2.738, -15.579, 11.933], [-2.77, -10.067, 11.887], [-2.795, -4.525, 11.832], [-2.787, -21.12, 11.852], [-0.413, -12.854, 11.94], [-0.328, -7.281, 11.858], [-0.32, -1.754, 11.808], [-0.378, -18.37, 11.897], [-1.269, -11.13, 13.411], [-1.277, -5.57, 13.284], [-1.255, -0.078, 13.215], [-1.219, -16.683, 13.424], [-1.93, -13.896, 13.575], [-1.817, -8.352, 13.342], [-1.845, -2.822, 13.204], [-1.929, -19.45, 13.381], [-3.508, -12.032, 13.487], [-3.49, -6.554, 13.43], [-3.499, -1.054, 13.377], [-3.476, -17.633, 13.447], [-5.944, -14.852, 13.487], [-5.88, -9.305, 13.439], [-5.872, -3.79, 13.394], [-5.921, -20.464, 13.392], [-8.408, -15.867, 15.737], [-7.138, -19.209, 15.786], [-7.548, -22.772, 15.76], [-8.134, -26.04, 15.601], [-7.162, -29.068, 15.567], [-8.472, -31.899, 15.632], [-7.18, -34.832, 15.716], [-5.11, -16.97, 15.467], [-4.068, -19.981, 15.311], [-4.599, -22.929, 15.76], [-4.772, -25.942, 15.81], [-4.321, -29.038, 15.925], [-4.941, -32.81, 15.516], [-4.366, -36.04, 15.453], [-4.418, -14.524, 18.433], [-4.692, -17.623, 18.421], [-4.404, -20.718, 18.323], [-4.366, -24.124, 18.482], [-4.838, -27.312, 18.498], [-4.356, -30.55, 18.506], [-4.826, -33.599, 18.46], [-7.549, -14.89, 18.495], [-7.846, -18.018, 18.528], [-7.571, -21.186, 18.435], [-7.537, -24.46, 18.459], [-7.931, -27.709, 18.424], [-7.502, -30.844, 18.426], [-7.959, -33.926, 18.508], [-7.681, -16.019, 21.333], [-7.681, -19.182, 21.333], [-7.681, -22.346, 21.333], [-7.681, -25.509, 21.333], [-7.681, -28.673, 21.333], [-7.681, -31.836, 21.333], [-7.681, -35.0, 21.333], [-4.547, -16.81, 21.333], [-4.547, -19.973, 21.333], [-4.547, -23.137, 21.333], [-4.547, -26.3, 21.333], [-4.547, -29.464, 21.333], [-4.547, -32.627, 21.333], [-4.547, -35.79, 21.333], [-4.547, -14.437, 24.266], [-4.547, -17.601, 24.266], [-4.547, -20.764, 24.266], [-4.547, -23.928, 24.266], [-4.547, -27.091, 24.266], [-4.547, -30.254, 24.266], [-4.547, -33.418, 24.266], [-7.681, -15.228, 24.266], [-7.681, -18.392, 24.266], [-7.681, -21.555, 24.266], [-7.681, -24.718, 24.266], [-7.681, -27.882, 24.266], [-7.681, -31.045, 24.266], [-7.681, -34.209, 24.266]]}, "work_of_adhesion_is_capped": "The calculated work to part is larger than the metal's own work of cohesion, so the work of adhesion is the latter. The work to part is the interface's, and a margin of under about 0.1 J/m² doesn't settle which would break first.", "notes_on_the_results": {"warnings": ["The first layer's atoms have moved sideways against one another by 0.5 Å in rms, so that layer has turned or rearranged under the rest of the film, and the results are for that structure. In PET-MAD this placing takes 1.64 J/m² to part, against a median of 1.64 for all 16."]}, "run_times": ["search of a film's placings with PET-MAD (152 atoms): 141 s on 16 vCPUs (Intel Xeon).", "r²SCAN+rVV10 relaxation of a slab, 5 runs (56 to 152 atoms): 58 to 714 s each on 16 vCPUs (AMD EPYC, Intel Xeon)."]}